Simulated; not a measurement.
{"material": "amorphous SiO₂/largely crystalline HfO₂ with an oxide layer of 50% La and 50% Nb, at 10.9×10¹⁴ cations/cm²", "family": "thinner and thicker dipole layers between amorphous silica and largely crystalline hafnia", "design": {"dopant": "La", "codopant": "Nb", "share": 50, "cations": 12}, "added_cations_1e14_per_cm2": {"La": 5.44, "Nb": 5.44}, "method": "Learned potentials made this structure. NEP89 quenched the two films, and PET-MAD relaxed them, and then, with every mass set to 25 u, melted the middle of the stack at 5000 K, held it at 3200 K for 4.5 ps, cooled it to 1400 K in 9 ps and then to 100 K, and relaxed it. r²SCAN at 500 eV (PAW, Γ point, dipole correction) then relaxed it for up to 12 steps, towards 0.12 eV/Å. Atoms tagged 0 stayed where the potentials put them, and those tagged 2 moved as one body. The undoped stacks' and crystalline oxides' values were calculated beforehand in the DFT code, with the same PAW files. A threshold shift is the vacuum step of a blank, which is the same stack with a layer of HfO₂, less this stack's. The blank's layer has as many cations as this one. What HSE06 adds to the blank is taken from a blank with eight. No cell was tested for whether bonds still join the silica to the hafnia.", "check_against_measurements": "At this dose the method failed its check. With La, Al and Y, mean shifts from the blank were 0.37 V off, where predicting no shift gives 0.29, though the three came out in the measured order. From the stack with no layer, which wasn't the check's zero, they were 0.20 V off. The measured values were interpolated or scaled from other doses, and the other elements and quantities are unchecked at this one. Measured with La alone, in other stacks: −55 mV for each 10¹⁴/cm² (Suarez-Segovia et al., IEEE Electron Device Letters), and −0.35 V from a cap of unknown dose (Sato et al., VLSI Symposium 2008). No measured shift was compared for Nb.", "limits": "There is no silicon channel, gate metal or fixed charge, and the layer was put at the interface by hand. The potentials have no explicit long-range electrostatics. PET-MAD's energies favour large dipoles more than r²SCAN's do, so it probably exaggerates differences between layers. The slab's free faces can set its gap. The melt's height is fixed by an assumed volume for each oxide, which the added thickness mostly repeats.", "note": "This is one small glass. Its step scatters from glass to glass by 0.6 to 1.2 V, depending on the layer, so only the mean of many is a prediction. A state's shares are as the DFT code divides it among the atoms, and another division would give other shares.", "zero_of_the_shifts": "The blank only adds HfO₂ to HfO₂, which should shift nothing, yet its vacuum step lies 0.41 ± 0.05 V from that of the stack with no layer, for an unknown cause. So the zero of these shifts is unsure by about that much, and those from the blank were mostly more negative than the measured ones.", "threshold_shift_of_all_cells_V": {"mean": -0.447, "standard_error": 0.075, "cells": 128, "mean_from_the_stack_with_no_layer": -0.037}, "r2SCAN": {"vacuum_step_hafnia_less_silica_eV": -0.565, "slab_gap_eV": 2.977, "highest_filled_state_shares": {"O": 0.95, "Si": 0.0, "Hf": 0.05, "Nb": 0.0, "La": 0.0}, "lowest_empty_state_shares": {"O": 0.32, "Si": 0.02, "Hf": 0.0, "Nb": 0.64, "La": 0.01}, "threshold_shift_V": -1.982, "largest_force_left_eV_per_angstrom": 0.075, "dopants": {"La": {"effective_coordination_number": 5.88, "oxygen_bond_angstrom": 2.425, "share_of_its_oxygens_on_Si": 0.28, "share_of_its_oxygens_on_Hf": 0.52}, "Nb": {"effective_coordination_number": 4.74, "oxygen_bond_angstrom": 1.93, "share_of_its_oxygens_on_Si": 0.24, "share_of_its_oxygens_on_Hf": 0.41}}, "Si_O_Si_bridges": 40, "oxygens_on_one_Si": 15, "O_O_bonds": 0}, "structure_from_the_learned_potentials": {"cell_angstrom": [10.5, 10.5, 31.0], "elements": "O O Si O O O O Si Si O O Si O O O Si O O Si Si Si O O Si O O O Si O O Si Si O O O O O Si Si O O O Si Si O O Si O O Si O O O O O O O O O Si O Si Si O O O O Si Si O O Si Hf O O O Hf Hf O O O Hf O Hf O Hf Hf O O Hf Hf O O O O Hf O O O O Hf Hf O Hf Hf O O O O O O O O O Hf Hf Hf Hf O O O O O Hf O O Hf O O O O Hf O O O Hf Hf O O O Hf O O O O O O O Nb La O O O Nb La La Nb Nb O O O O O O O Nb O La La O O Nb La O O O O O O O", "tags": "100010111010110001101101111100110011101101010001000101011110010100001000112212121111212222222122211212122112112211121222122111111112122211221221111111111111111111111111111111111111", "positions_angstrom": [[9.931, 2.23, 10.86], [0.514, 7.755, 7.935], [7.578, 5.099, 5.973], [5.448, 2.96, 7.327], [10.335, 10.149, 10.806], [6.96, 9.418, 5.756], [0.534, 0.23, 15.652], [6.553, 2.888, 11.584], [2.649, 0.549, 9.354], [1.35, 4.02, 5.389], [3.709, 8.407, 11.824], [0.034, 3.964, 6.373], [1.3, 1.41, 9.382], [5.291, 9.805, 10.098], [3.249, 5.728, 5.619], [6.077, 6.374, 8.227], [7.47, 6.648, 5.399], [10.025, 6.28, 9.835], [10.342, 0.995, 9.918], [3.808, 7.034, 6.383], [2.279, 3.549, 12.999], [3.52, 2.556, 12.808], [5.039, 7.69, 5.554], [4.304, 9.838, 11.383], [2.544, 4.68, 14.107], [6.431, 1.772, 10.379], [1.885, 4.146, 11.461], [5.446, 5.762, 11.299], [6.71, 7.757, 7.66], [0.316, 5.029, 7.565], [6.576, 0.251, 9.731], [2.722, 7.28, 12.386], [4.504, 6.445, 7.757], [2.979, 3.756, 7.46], [7.122, 4.216, 15.714], [3.017, 0.192, 10.881], [9.861, 5.496, 12.352], [4.164, 3.02, 8.284], [10.228, 6.784, 11.376], [2.822, 4.174, 17.234], [4.05, 3.232, 5.136], [1.994, 5.823, 9.292], [5.555, 2.891, 5.721], [2.371, 2.932, 18.25], [9.461, 0.794, 8.567], [3.743, 1.508, 8.693], [9.966, 0.881, 7.038], [7.818, 9.956, 10.398], [0.534, 10.145, 6.725], [2.902, 4.169, 5.869], [2.411, 9.718, 8.464], [5.999, 6.228, 9.839], [6.595, 4.036, 5.209], [3.177, 10.269, 14.288], [0.008, 2.388, 6.761], [8.633, 10.331, 12.908], [5.546, 4.163, 11.459], [3.677, 5.966, 11.38], [1.299, 7.167, 11.609], [0.559, 6.25, 8.576], [9.084, 4.483, 5.808], [8.949, 9.615, 11.534], [1.488, 8.949, 7.379], [3.929, 3.961, 9.633], [8.576, 0.774, 6.228], [6.12, 1.372, 5.546], [6.996, 5.216, 7.508], [7.029, 0.372, 6.482], [2.812, 4.905, 10.328], [2.605, 8.134, 6.493], [6.599, 0.377, 8.106], [6.583, 7.89, 6.036], [1.89, 5.348, 15.942], [2.993, 5.565, 22.123], [6.573, 5.549, 25.856], [1.654, 0.301, 24.05], [7.087, 2.15, 19.856], [2.765, 9.048, 24.332], [6.895, 3.827, 18.492], [9.431, 3.799, 23.851], [5.893, 6.819, 20.973], [7.04, 5.584, 19.718], [0.513, 7.497, 20.331], [9.152, 3.818, 21.491], [4.131, 2.051, 25.82], [4.771, 0.267, 18.569], [0.179, 0.297, 25.437], [4.184, 0.301, 23.856], [9.38, 2.05, 25.811], [2.768, 2.05, 24.34], [8.015, 5.548, 24.328], [9.378, 5.553, 25.807], [6.575, 9.044, 25.856], [2.93, 2.031, 22.198], [1.322, 2.049, 25.864], [5.43, 0.295, 25.441], [4.182, 3.798, 23.856], [3.146, 10.437, 19.928], [8.141, 2.004, 22.132], [6.901, 3.796, 24.049], [4.085, 7.276, 21.686], [5.428, 7.296, 25.434], [9.25, 5.095, 19.69], [5.429, 3.797, 25.442], [8.017, 2.047, 24.333], [0.198, 2.456, 21.708], [0.882, 2.742, 13.339], [1.652, 3.799, 24.05], [8.275, 5.603, 22.249], [5.412, 1.024, 20.519], [9.429, 7.297, 23.844], [6.901, 0.297, 24.046], [3.702, 2.006, 18.202], [6.35, 1.382, 18.073], [9.422, 0.499, 21.7], [0.176, 3.798, 25.439], [6.929, 8.846, 20.717], [2.765, 5.55, 24.334], [1.321, 5.551, 25.858], [9.433, 0.302, 23.849], [2.801, 9.004, 22.12], [4.179, 7.296, 23.85], [6.574, 2.045, 25.86], [4.011, 0.293, 21.759], [1.234, 9.154, 18.193], [8.001, 6.344, 17.853], [9.87, 6.891, 18.671], [8.018, 0.069, 20.2], [3.344, 7.711, 19.752], [7.723, 9.866, 16.259], [9.246, 1.94, 16.304], [0.176, 7.298, 25.431], [8.555, 9.05, 22.203], [1.648, 7.299, 24.039], [4.131, 9.046, 25.806], [8.015, 9.047, 24.326], [9.663, 6.941, 21.822], [5.848, 8.948, 18.985], [6.899, 7.298, 24.039], [1.323, 9.045, 25.856], [1.825, 3.739, 21.646], [9.38, 9.049, 25.801], [4.13, 5.551, 25.811], [2.478, 7.302, 13.955], [8.412, 7.231, 15.124], [7.974, 3.728, 11.466], [2.069, 3.558, 19.703], [9.216, 7.991, 11.704], [1.76, 9.056, 19.91], [9.626, 0.367, 17.999], [7.068, 3.913, 20.889], [6.353, 2.311, 13.059], [5.375, 1.439, 15.38], [4.259, 1.181, 13.939], [5.331, 3.425, 16.885], [2.145, 8.972, 15.771], [9.754, 3.529, 12.213], [0.866, 2.071, 15.521], [0.284, 5.153, 21.854], [9.04, 2.342, 19.456], [5.849, 7.614, 16.524], [0.414, 10.25, 20.563], [6.068, 6.497, 12.541], [5.09, 0.054, 12.59], [8.939, 3.164, 13.753], [4.513, 7.52, 17.911], [3.14, 6.879, 16.768], [9.005, 4.007, 17.31], [7.583, 5.432, 13.9], [3.889, 9.428, 17.332], [0.407, 4.006, 15.727], [7.713, 8.04, 16.587], [7.757, 1.093, 14.598], [0.448, 6.191, 17.16], [8.316, 7.37, 20.259], [5.349, 9.152, 21.891], [1.09, 2.157, 17.594], [2.663, 2.106, 15.29], [9.175, 8.571, 17.868], [5.28, 5.958, 18.572]]}, "structure_after_r2SCAN": {"cell_angstrom": [10.5, 10.5, 31.0], "elements": "O O Si O O O O Si Si O O Si O O O Si O O Si Si Si O O Si O O O Si O O Si Si O O O O O Si Si O O O Si Si O O Si O O Si O O O O O O O O O Si O Si Si O O O O Si Si O O Si Hf O O O Hf Hf O O O Hf O Hf O Hf Hf O O Hf Hf O O O O Hf O O O O Hf Hf O Hf Hf O O O O O O O O O Hf Hf Hf Hf O O O O O Hf O O Hf O O O O Hf O O O Hf Hf O O O Hf O O O O O O O Nb La O O O Nb La La Nb Nb O O O O O O O Nb O La La O O Nb La O O O O O O O", "tags": "100010111010110001101101111100110011101101010001000101011110010100001000112212121111212222222122211212122112112211121222122111111112122211221221111111111111111111111111111111111111", "positions_angstrom": [[9.875, 2.115, 10.867], [0.514, 7.755, 7.935], [7.578, 5.099, 5.973], [5.448, 2.96, 7.327], [10.367, 10.052, 10.739], [6.96, 9.418, 5.756], [0.896, 0.277, 15.455], [6.649, 2.901, 11.514], [2.676, 0.526, 9.378], [1.35, 4.02, 5.389], [3.816, 8.351, 11.821], [0.034, 3.964, 6.373], [1.322, 1.387, 9.42], [5.31, 9.76, 10.004], [3.249, 5.728, 5.619], [6.077, 6.374, 8.227], [7.47, 6.648, 5.399], [10.061, 6.262, 9.842], [10.361, 0.934, 9.91], [3.808, 7.034, 6.383], [2.463, 3.425, 12.722], [3.657, 2.41, 12.43], [5.039, 7.69, 5.554], [4.391, 9.784, 11.345], [2.857, 4.616, 13.711], [6.51, 1.767, 10.327], [1.907, 4.082, 11.244], [5.474, 5.74, 11.267], [6.71, 7.757, 7.66], [0.316, 5.029, 7.565], [6.603, 0.225, 9.726], [2.822, 7.205, 12.312], [4.504, 6.445, 7.757], [2.979, 3.756, 7.46], [7.484, 4.337, 15.446], [3.066, 0.104, 10.874], [9.997, 5.508, 12.322], [4.164, 3.02, 8.284], [10.31, 6.801, 11.364], [3.24, 4.254, 16.837], [4.05, 3.232, 5.136], [2.037, 5.877, 9.211], [5.555, 2.891, 5.721], [2.814, 3.042, 17.884], [9.461, 0.794, 8.567], [3.743, 1.508, 8.693], [9.966, 0.881, 7.038], [7.834, 9.909, 10.39], [0.534, 10.145, 6.725], [2.902, 4.169, 5.869], [2.411, 9.718, 8.464], [6.032, 6.24, 9.828], [6.595, 4.036, 5.209], [3.452, 10.267, 14.076], [0.008, 2.388, 6.761], [8.725, 10.315, 12.879], [5.617, 4.154, 11.398], [3.705, 5.946, 11.295], [1.373, 7.21, 11.568], [0.559, 6.25, 8.576], [9.084, 4.483, 5.808], [8.982, 9.579, 11.511], [1.488, 8.949, 7.379], [4.021, 4.022, 9.571], [8.576, 0.774, 6.228], [6.12, 1.372, 5.546], [6.996, 5.216, 7.508], [7.029, 0.372, 6.482], [2.847, 4.924, 10.209], [2.605, 8.134, 6.493], [6.599, 0.377, 8.106], [6.583, 7.89, 6.036], [2.284, 5.458, 15.521], [3.501, 5.671, 21.75], [7.077, 5.657, 25.474], [2.158, 0.409, 23.668], [7.563, 2.266, 19.533], [3.269, 9.156, 23.95], [7.372, 3.942, 18.208], [9.935, 3.908, 23.47], [6.401, 6.938, 20.643], [7.543, 5.699, 19.426], [1.03, 7.593, 19.989], [9.669, 3.91, 21.114], [4.635, 2.159, 25.438], [5.272, 0.372, 18.146], [0.683, 0.406, 25.055], [4.688, 0.41, 23.474], [9.884, 2.159, 25.43], [3.272, 2.159, 23.959], [8.519, 5.656, 23.946], [9.882, 5.662, 25.426], [7.078, 9.152, 25.475], [3.442, 2.14, 21.817], [1.826, 2.157, 25.482], [5.934, 0.404, 25.059], [4.686, 3.906, 23.475], [3.68, 10.513, 19.538], [8.631, 2.105, 21.779], [7.404, 3.905, 23.667], [4.589, 7.379, 21.315], [5.932, 7.404, 25.052], [9.757, 5.209, 19.327], [5.933, 3.905, 25.06], [8.521, 2.156, 23.952], [0.71, 2.552, 21.365], [1.046, 2.683, 13.137], [2.155, 3.907, 23.669], [8.771, 5.719, 21.858], [5.907, 1.135, 20.138], [9.933, 7.406, 23.463], [7.405, 0.406, 23.665], [4.13, 2.087, 17.85], [6.851, 1.524, 17.72], [9.924, 0.624, 21.344], [0.68, 3.907, 25.058], [7.427, 8.962, 20.35], [3.269, 5.659, 23.952], [1.825, 5.66, 25.476], [9.937, 0.411, 23.467], [3.271, 9.11, 21.727], [4.683, 7.404, 23.468], [7.078, 2.153, 25.478], [4.513, 0.417, 21.368], [1.712, 9.268, 17.914], [8.489, 6.454, 17.531], [10.394, 7.003, 18.332], [8.518, 0.182, 19.834], [3.844, 7.797, 19.398], [8.1, 9.964, 16.102], [9.644, 2.023, 16.041], [0.68, 7.406, 25.05], [9.034, 9.166, 21.833], [2.152, 7.407, 23.658], [4.635, 9.155, 25.425], [8.519, 9.156, 23.944], [10.16, 7.041, 21.46], [6.377, 9.049, 18.594], [7.403, 7.406, 23.657], [1.827, 9.154, 25.475], [2.337, 3.855, 21.286], [9.884, 9.158, 25.42], [4.633, 5.66, 25.43], [2.591, 7.131, 13.897], [8.881, 7.394, 14.823], [8.052, 3.771, 11.414], [2.572, 3.686, 19.342], [9.236, 7.949, 11.698], [2.279, 9.156, 19.629], [10.093, 0.446, 17.744], [7.571, 4.021, 20.576], [6.419, 2.287, 12.973], [5.564, 1.469, 15.272], [4.5, 1.231, 13.765], [5.73, 3.619, 16.678], [2.477, 9.0, 15.605], [9.874, 3.529, 12.107], [1.162, 2.12, 15.259], [0.786, 5.255, 21.48], [9.533, 2.473, 19.186], [6.335, 7.615, 16.156], [0.931, 10.367, 20.244], [6.039, 6.506, 12.513], [5.305, 0.013, 12.438], [9.12, 3.197, 13.65], [4.994, 7.582, 17.565], [3.643, 6.896, 16.471], [9.439, 4.121, 17.014], [7.798, 5.669, 13.718], [4.372, 9.468, 16.985], [0.804, 4.097, 15.435], [8.17, 8.126, 16.319], [7.934, 1.169, 14.545], [0.921, 6.37, 16.76], [8.82, 7.489, 19.896], [5.825, 9.262, 21.499], [1.495, 2.27, 17.306], [2.958, 2.155, 14.936], [9.687, 8.656, 17.532], [5.775, 6.03, 18.267]]}, "run_times": ["melt and quench of 2 cells with the learned potential PET-MAD, 64 runs (180 atoms): 2,250 to 5,180 s each on 4 vCPUs (AMD EPYC, Intel Xeon).", "r²SCAN relaxation, 128 runs (180 atoms): 137 to 967 s each on 16 vCPUs (AMD EPYC, Intel Xeon).", "HSE06 single point, 4 runs (180 atoms): 591 to 1,078 s each on 16 vCPUs (AMD EPYC, Intel Xeon)."]}